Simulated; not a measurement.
{"formula": "CaCoN3", "space_group": "Pmma", "property": "magnetic ground state among collinear orders", "method": {"name": "r²SCAN", "program": "dft", "known_error": "On metals of V to Ni other than oxides and halides in our tests, it told rightly whether a magnet has a net moment or is an antiferromagnet in 82 of 96, made strong magnets' net moments 14% too large on average, and gave moments to 13 of 22 that have no magnetic order. Its competing phases and elements may have used any of our builds. Put on one zero, their energies agreed within 0.13 meV per atom in nine of ten, but about one magnetic run in fifty ended in another state."}, "notes": ["The moments are spins alone, and a site's is that within a sphere whose radius is about 0.4 of its atom's shortest bond.", "A label such as N2 counts that element's sites, in the structure's order.", "Plain r²SCAN's moments in the antiferromagnetic metals that we tested were about right where the measured ones are large, but 1 to 2 μB too high where those are about 2 μB or less. Plain r²SCAN also gives moments, small or large, to many metals that have no magnetic order."], "caution": "Some of these results are doubtful; see the notes after them.", "values": {"magnetic_order": "antiferromagnetic", "kind_of_order_is_decided_in_this_method": true, "net_moment_μB_per_formula_unit": 0.0, "site_moments_μB": {"Co": [1.5, -1.5], "N2": [0.06, -0.06]}, "list_of_orders": [{"order": "spins opposed in all of the Co–Co pairs at 3.40 Å, all at 3.61 Å and all at 5.70 Å", "energy_meV_per_magnetic_atom": -173}, {"order": "the ground state's order (spins opposed in all of the Co–Co pairs at 3.40 Å, all at 3.61 Å and none at 5.70 Å)", "energy_meV_per_magnetic_atom": -173}, {"order": "spins opposed in none of the Co–Co pairs at 3.40 Å, all at 3.61 Å and none at 5.70 Å", "energy_meV_per_magnetic_atom": -170}, {"order": "spins opposed in none of the Co–Co pairs at 3.40 Å, all at 3.61 Å and all at 5.70 Å", "energy_meV_per_magnetic_atom": -161}, {"order": "parallel spins", "energy_meV_per_magnetic_atom": 0}]}, "structure": {"cell": {"a": 5.763, "b": 3.399, "c": 7.088}, "sites": [["Ca", "2e", 0.25, 0, 0.1723], ["Co", "2f", 0.25, 0.5, 0.8469], ["N", "2b", 0, 0.5, 0], ["N", "2f", 0.25, 0.5, 0.4386], ["N", "2f", 0.25, 0.5, 0.6015]], "relaxed_in": "r²SCAN", "starting_structure": "a calculated one from the Alexandria database"}, "ground_state": {"method": "r²SCAN", "program": "dft", "energy_above_hull_meV_per_atom": 49}, "notes_on_the_results": {"notes": ["By their coarse meshes of k-points, the list's energies can be several meV off.", "Another structure of this formula, one from OQMD in space group C2/m, lies 20 meV per atom below the crystal.", "Spins are opposed in all of the Co–Co pairs at 3.40 Å and in all at 3.61 Å. The spins form (011) layers 0.9 to 2.1 Å apart, two up and two down. The pairs that N bridges at over 140° are Co–N–Co at 3.61 Å (180°), all opposed.", "This is the lowest state found from 26 collinear starts. The list's distances and energies, per Co, are from rougher runs with fewer k-points, on one structure close to the final one. With the two compared states relaxed and with the full k-points, this state lies 146 meV per Co below parallel spins. The order that is lowest in the list ends 1.1 meV per Co above this one. The list leaves out further states, from −1.6 up.", "Without a U, r²SCAN may turn an insulating nitride with moments into a metal: in our tests HSE06 opened a gap of over 0.3 eV in 12 of 40 such metals."]}}